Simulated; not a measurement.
{"formula": "SiO2", "space_group": "C2/c", "property": "relaxed structure and formation energy", "method": {"name": "r²SCAN", "program": "dft", "known_error": "On oxides and halides in our tests, it missed measured formation enthalpies by 0.07 eV per atom and volumes by 1% on average. Its competing phases and elements may have used any of our builds. Put on one zero, their energies agreed within 0.13 meV per atom in nine of ten, but about one magnetic run in fifty ended in another state."}, "notes": ["The hull is built from a list of measured and predicted phases of these elements, in the same method. Most of those were relaxed by a learned potential and then loosely by DFT, which in a few left the potential's cell as it was.", "A label such as Si1 counts that element's sites, in the structure's order.", "The formation energy is relative to diamond Si and O₂ molecules.", "The gap in r²SCAN is typically 20 to 30% too narrow, by our tests."], "structure": {"cell": {"a": 13.871, "b": 4.958, "c": 17.311, "beta": 106.3}, "sites": [["Si", "8f", 0.0203, 0.086, 0.0922], ["Si", "8f", 0.0572, 0.4323, 0.8391], ["Si", "8f", 0.2407, 0.2089, 0.1956], ["O", "4a", 0, 0, 0], ["O", "4e", 0, 0.4567, 0.25], ["O", "8f", 0.0005, 0.1658, 0.6446], ["O", "8f", 0.0537, 0.3337, 0.4031], ["O", "8f", 0.1351, 0.1811, 0.1277], ["O", "8f", 0.1724, 0.3631, 0.846], ["O", "8f", 0.2456, 0.0155, 0.2717]], "relaxed_in": "r²SCAN", "before_relaxation": {"source": "a calculated one from the Materials Project", "space_group": "P2_1/c", "cell": {"a": 13.859, "b": 4.976, "c": 17.337, "beta": 105.96}, "sites": [["Si", "4e", 0.0079, 0.0557, 0.3041], ["Si", "4e", 0.1936, 0.7013, 0.1603], ["Si", "4e", 0.23, 0.1657, 0.4063], ["Si", "4e", 0.2693, 0.1822, 0.0907], ["Si", "4e", 0.309, 0.6802, 0.3395], ["Si", "4e", 0.4886, 0.067, 0.1954], ["O", "4e", 0.0039, 0.7491, 0.2729], ["O", "4e", 0.081, 0.6063, 0.1544], ["O", "4e", 0.112, 0.1069, 0.371], ["O", "4e", 0.1902, 0.542, 0.6028], ["O", "4e", 0.2509, 0.7091, 0.7511], ["O", "4e", 0.252, 0.2308, 0.9967], ["O", "4e", 0.2548, 0.0412, 0.6343], ["O", "4e", 0.2626, 0.1078, 0.852], ["O", "4e", 0.2932, 0.6062, 0.9049], ["O", "4e", 0.3817, 0.0741, 0.1293], ["O", "4e", 0.427, 0.6508, 0.3481], ["O", "4e", 0.4897, 0.2333, 0.7691]]}}, "values": {"formation_energy_eV_per_atom": -3.01, "energy_above_hull_meV_per_atom": 12, "cohesive_energy_eV_per_atom": 6.46, "band_gap_eV": 6.4, "gap_is_direct": false, "least_direct_gap_eV": 6.6, "density_g_per_cm3": 2.1, "volume_Å3_per_atom": 15.87, "magnetic_order": "none", "dimensions_of_bonding": 3, "is_polar": false, "nearest_neighbours_Å": {"Si–O": 1.6}, "neighbours": {"Si1, Si2 and Si3": "4 O at 1.60 to 1.62 Å [SiO₄ tetrahedron]", "O1 and O5": "2 Si at 1.60 to 1.61 Å (155 to 180° apart)", "O2, O3, O4, O6 and O7": "2 Si at 1.61 to 1.62 Å (136 to 155° apart)"}, "shortest_distances_of_other_pairs_Å": {"Si–Si": 3.0}, "lowest_mixture_of_other_formulas": [{"formula": "Si6O13", "space_group": "C2/m", "share_of_atoms": 0.745, "formation_energy_eV_per_atom": -2.693, "structure_is_from": "the Materials Project"}, {"formula": "Si5O8", "space_group": "P1", "share_of_atoms": 0.255, "formation_energy_eV_per_atom": -2.453, "structure_is_from": "the Materials Project"}], "energy_above_that_mixture_meV_per_atom": -378}, "measured": ["Measured on SiO2 (amorphous, fused silica): band gap 8.9 eV.", "Measured on SiO2 (phase not stated): band gap 9.0 eV (indirect).", "Measured on SiO2 (quartz, P3121): band gap 9.3 eV (single crystal, 298 K, indirect).", "Measured on SiO2 (phase not stated): cohesive energy 6.25 eV per atom (from heats of formation and atomization).", "Measured on SiO2 (phase not stated): cohesive energy 1864.9 kJ/mol (298 K).", "Measured on SiO2 (γ-tridymite (orthorhombic)): density 2.26 g/cm³ (293 K).", "Measured on SiO2 (hexagonal quartz-like): density 2.65 g/cm³.", "Measured on SiO2 (α-tridymite): density 2.26 g/cm³.", "Measured on SiO2 (P3221): formation enthalpy -910.6 kJ/mol (298.15 K, CODATA key value).", "Measured on SiO2 (phase not stated): formation enthalpy -910.9 kJ/mol (298.15 K, solid).", "Measured on SiO2 (low quartz (α-quartz), P3121): formation enthalpy -910.9 kJ/mol (298 K).", "Measured on SiO2 (P42/mnm): optical gap 8.75 eV (single crystal, 290 K, optical absorption threshold).", "Measured on SiO2 (P3221): volume 13.03 Å³/atom (diffraction).", "Measured on SiO2 (P3221): volume 12.58 Å³/atom (298 K, diffraction).", "Measured on SiO2 (P3221): volume 12.54 Å³/atom (diffraction)."], "notes_on_the_results": {"notes": ["DFT reaches this structure both by itself and after a learned potential has taken the relaxation's first steps. No distortion of lower symmetry was looked for, except any that an order of spins or orbitals brings, so the crystal may be unstable against one.", "The crystal's relaxation began in space group P2_1/c with 72 atoms in the primitive cell, and ended within 0.03 Å of the higher symmetry of space group C2/c.", "Through its 4 O, each Si shares corners with 4 Si (Si–O–Si 136 to 180°).", "The crystal lies 12 meV per atom above another structure of this formula, a measured one (COD 9005017) in space group P3_221. That structure has a formation energy of −3.021 eV per atom and 12.6 Å³ per atom, and is listed with 9 atoms in its primitive cell. On its own mesh of k-points, that structure's gap is 6.6 eV in r²SCAN.", "No moments survive from a start with parallel spins.", "The band gap is indirect, from the zone-boundary point k = (1, 0, 0) to Γ. The least direct gap lies at Γ. Here k is in the reciprocal axes of the conventional cell."]}, "run_times": {"relaxation_and_ground_state": ["The learned potential PET-MAD, first guess at the structure, which DFT may not use (72 atoms): 37 s on 4 vCPUs (AMD EPYC).", "r²SCAN single point, 4 runs: from 11 s (36 atoms, 25 k-points, spin-polarised) to 24 s (72 atoms, 15 k-points, spin-polarised) on 16 vCPUs (AMD EPYC), summing to 68 s.", "r²SCAN relaxation, 6 runs: from 10 s (36 atoms, 25 k-points, 2 steps) to 59 s (72 atoms, 15 k-points, 15 steps) on 16 vCPUs (AMD EPYC), summing to 3.6 min.", "r²SCAN single point with band energies, 2 runs (36 atoms, 25 k-points): 12 s (bands at 21 k-points) and 18 s (bands at 52 k-points) on 16 vCPUs (AMD EPYC).", "Together these used 86 vCPU-minutes."]}}